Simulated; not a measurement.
{"fragment": "CpH", "formula": "C5H6", "abbreviations": {"CpH": "cyclopentadiene, C5H6"}, "face": "ε-TaN(10-11)", "about": "Part of a network of reactions for the thermal atomic layer deposition of TaN on itself. The slab was cut from the crystal at rev-vdW-DF2's lattice (a = 5.210, c = 2.913 Å), and is 9.2 Å thick, with its lowest 58% of atoms held and N outermost. In rev-vdW-DF2 it had the lowest surface energy of 12 endings with the film's own formula, of 4 low-index faces that aren't polar, each in its smallest cell. In rev-vdW-DF2's tests of this slab with Cl, CO and an adatom, a finer k-mesh than the energies' moved an energy of adsorption by up to 0.02 eV (0.7%), a wider cell (where the site was the same) by 0.006 eV (0.3%), and more held layers by 0.03 eV (1.1%), where the percentages are of those energies' mean size. Vibrations are taken on a rigid slab, so by the reduced mass the stretch of a bond to one of its N, other than H's, can be a quarter or more too low. The film is taken to be this form of the crystal, though it may grow in another, or be amorphous.", "method": "Plane-wave PAW DFT. rev-vdW-DF2 made the structures and vibrations, from starts that learned potentials proposed, and r²SCAN+rVV10, optB88-vdW and RPBE are single points on those structures. optB88-vdW is close kin to rev-vdW-DF2, so their agreement shows little, and RPBE has no dispersion, so it binds large fragments too weakly. A star marks what is adsorbed. Each fragment is alone in its cell on a clean face, where a film that grows is crowded and rough. Energies are electronic, with no zero-point energy unless they say so. The slab is Ta48N48, with its lowest 56 atoms held, in a cell of 1.12 nm² by 25 Å, with a dipole correction. Its k-mesh is 2×2 shifted for structures and 3×3 shifted for energies, which are extrapolated from a Gaussian smearing of 0.2 eV. Each energy had a search for lower electronic states. rev-vdW-DF2's also tested for a magnet, and the other methods have spin only where it found one. Free molecules and solids were relaxed in rev-vdW-DF2 too, in cells and meshes of their own, and each method has one cutoff for them and the slab. Atoms count as bonded within 1.22 times the sum of their covalent radii plus 0.1 Å, and hollows of different stacking aren't told apart. Wavenumbers are with the slab held still, so by the reduced mass the stretch of a bond to one of its atoms is too low, by up to about half where that atom is much the lighter.", "search": "The learned potential PET-MAD relaxed 112 starts, which were made by docking it at random sites. It then tried 96 changes to the lowest. Another learned potential relaxed 144 more starts. DFT relaxed 4 of the proposed structures.", "known_errors": ["Against 9 binding energies of H, O and small molecules on Ru, Rh and Ir, derived from measurements, the mean absolute error was 0.33 eV (29% of the mean size) in rev-vdW-DF2, 0.49 (43%) in r²SCAN+rVV10, 0.33 (29%) in optB88-vdW and 0.29 (25%) in RPBE. In rev-vdW-DF2, all of them were too strong. RPBE's error is mostly that of NH₃ and two alkanes, which it binds too weakly or not at all. In rev-vdW-DF2, 7 differences between them of over 0.2 eV (0.61 on average) were 25% off, and 100% had the right sign. So rev-vdW-DF2 missed our pass mark (0.2 eV and 25%, with differences under 50% off and 85% right in sign). Trends between faces are barely tested. No measured case had a halogen, a precursor or a large ligand, or was on Mo or a compound.", "A random 75 early fragments were searched again, about three times as hard and from another seed. In rev-vdW-DF2 that found a state over 0.1 eV lower (3% of a mean formation energy) in 6 of them, by at most 0.8 eV. The larger ones among them had had about 50 to 65 starts on PET-MAD, where later ones have 112."], "first_starts_that_became_something_else_on_PET-MAD": {"[CH]1[CH2][CH]2[CH][CH]12*": 1, "(Cp)* + H*": 1, "cyclo[CCHCH2CHCH]* + H*": 1}, "adsorption_energy_eV": {"reaction": "CpH(g) → CpH*", "rev-vdW-DF2": -2.67, "r²SCAN+rVV10": -3.07, "optB88-vdW": -2.64, "RPBE": -1.21, "range": "1.86 eV, 78% of their mean size (0.43 eV without RPBE)", "signs": "agree"}, "formation_energy_eV": {"reaction": "5 CH4(g) → CpH* + 7 H2(g)", "rev-vdW-DF2": 3.33, "r²SCAN+rVV10": 3.7, "optB88-vdW": 3.34, "RPBE": 5.29, "range": "1.96 eV, 50% of their mean size (0.37 eV without RPBE)", "signs": "agree"}, "desorption": {"about": "Whole, by detailed balance with an ideal gas, assuming that every collision sticks with no barrier, on 15 sites a nm². It may react sooner. The adsorbate's atoms vibrate harmonically on a rigid slab, with imaginary modes and those under 50 cm⁻¹ raised to that, which understates the entropy of what is loosely bound.", "°C": [200, 300, 400], "rev-vdW-DF2_zero_point_change_on_adsorbing_eV": -0.01, "free_energy_of_adsorption_at_10_Pa_eV": {"rev-vdW-DF2": [-1.29, -0.99, -0.7], "r²SCAN+rVV10": [-1.68, -1.39, -1.1], "optB88-vdW": [-1.25, -0.95, -0.67], "RPBE": [0.18, 0.47, 0.76]}, "log10_rate_constant_per_s": {"rev-vdW-DF2": [-9.7, -4.8, -1.3], "r²SCAN+rVV10": [-13.9, -8.2, -4.3], "optB88-vdW": [-9.3, -4.4, -1.1], "RPBE": [5.9, 8.1, 9.6], "range": [19.8, 16.3, 13.9], "range_without_RPBE": [4.6, 3.8, 3.2]}}, "in_rev-vdW-DF2": {"bonded": "C to 2 Ta; C to 3 Ta; H to 1 Ta; C to 1 Ta (×2)", "bonds_to_the_slab_Å": {"C1–Ta(s)": [2.4, 2.42], "C3–Ta(s)": [2.53, 2.6, 2.69], "H4–Ta(s)": [2.22], "C5–Ta(s)": [2.22], "C10–Ta(s)": [2.17]}, "own_bonds_Å": {"C1–C3": 1.51, "C3–C5": 1.46, "C5–C7": 1.51, "C1–C10": 1.53, "C7–C10": 1.52}, "bader_charge_e": -1.26, "bader_charges_e": {"C1": -0.42, "C3": -0.36, "C5": -0.27, "C7": 0.07, "C10": -0.34}, "work_function_eV": {"clean": 4.28, "with_it": 4.12}, "d_band_centre_of_the_bonded_atoms_when_clean_eV": 0.9, "largest_move_of_a_slab_atom_Å": 0.15, "wavenumbers_cm-1": "142 163 263 281 314 383 468 554 654 674 752 795 854 871 900 935 968 998 1029 1057 1128 1152 1172 1201 1269 1297 1441 2588 2858 2958 3002 3003 3019", "poses_and_their_eV_above_it_on_the_structures_mesh": [["C to 2 Ta; C to 3 Ta; H to 1 Ta; C to 1 Ta (×2)", 0.0], ["C to 2 Ta (×2); C to 1 Ta (×2)", 0.26], ["C to 1 Ta (×2); C to 2 Ta (×2)", 0.31], ["C to 3 Ta; H to 1 Ta (×2); C to 1 Ta; C to 1 N; C to 2 Ta", 0.61]], "structure_Å": "C1 0.00 0.00 1.01; H2 0.99 -0.18 1.44; C3 -0.94 -1.19 0.92; H4 -0.56 -2.15 1.37; C5 -2.25 -0.75 1.39; H6 -2.92 -1.52 1.79; C7 -2.12 0.56 2.15; H8 -2.03 0.35 3.24; H9 -2.99 1.22 2.02; C10 -0.83 1.15 1.59; H11 -0.27 1.79 2.28; Ta(s) 0.68 -0.75 -1.19; Ta(s) -0.55 1.82 -0.45; Ta(s) -2.79 -0.80 -0.77; Ta(s) -0.56 -3.31 -0.53"}, "run_times": ["a search for a fragment's poses with the learned potential PET-MAD (107 atoms): 778 s on 16 vCPUs (Intel Xeon).", "relaxations with a learned potential, and not DFT (107 atoms): 21 s on one shared H100.", "rev-vdW-DF2 relaxation of a slab, 5 runs (96 to 107 atoms): 72 to 352 s each on 16 vCPUs (AMD EPYC, Intel Xeon).", "rev-vdW-DF2 single point on a slab, with a search for lower electronic states, 3 runs (96 to 107 atoms): 51 to 1,028 s each on 16 vCPUs (AMD EPYC, Intel Xeon).", "r²SCAN+rVV10 single point on a slab, with a search for lower electronic states, 2 runs (96 to 107 atoms): 514 to 899 s each on 16 vCPUs (Intel Xeon).", "optB88-vdW single point on a slab, with a search for lower electronic states, 2 runs (96 to 107 atoms): 78 to 205 s each on 16 vCPUs (AMD EPYC).", "RPBE single point on a slab, with a search for lower electronic states, 2 runs (96 to 107 atoms): 102 to 153 s each on 16 vCPUs (AMD EPYC, Intel Xeon).", "rev-vdW-DF2 force constants of an adsorbate by finite differences in the DFT code, 2 runs (107 atoms): 1,438 to 1,612 s each on 16 vCPUs (Intel Xeon)."]}